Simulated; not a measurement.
{"stack_from_the_bottom_up": "Cu(111) | about 7.5 Si atoms per nm² | Cu(111)", "subject": "The electrical resistance and the adhesion of a join that holds foreign atoms, such as an etch, a precursor or the air leaves, as at the floor of a via in a chip's wiring.", "series": ["Conductors on both sides of about 7.5 Si atoms per nm² (what changes is the conductor)", "Si between two crystals of Cu(111) (what changes is its amount)", "About 7.5 foreign atoms per nm² between two crystals of Cu(111) (what changes is their element)"], "method": {"structure": "Plane-wave PAW r²SCAN in our DFT code, at 0 K, with a smooth cutoff centred on 450 eV and no spin–orbit coupling. The slab has 120 atoms and 66 Å², with vacuum beyond it and a dipole correction. Its crystals share one plane lattice, at which each bulk was relaxed along the normal. Each lead's outer planes keep that bulk's spacing, and the upper ones move as one block. The rest was relaxed with 12 k-points in the plane and 0.2 eV of Gaussian smearing, without spin.", "search": "The learned potentials PET-MAD-XS and PET-MAD proposed forms, in 2,295 relaxations and short anneals. Those varied each crystal's translation and twin, the foreign atoms' places, and the number of each lead's atoms at its face (by whole formula units), which come from or go to its bulk. The first, independent searches ended 0.00, 0.07, 0.21 and 0.21 J/m² over PET-MAD's lowest, and others went on from their forms, so a lower one may well exist. r²SCAN relaxed 14 forms, and the lowest that kept both leads' crystals whole is given, whose start PET-MAD had put 0.02 J/m² over its own. The faces, their orientation and the repeat were chosen, and the foreign atoms were kept at the join and from forming a gas's molecules, so their loss wasn't tried.", "resistance": "Landauer transmission at zero bias between two semi-infinite perfect crystals, from plane-wave PAW DFT in our DFT code, in r²SCAN, PBEsol and LAK (the meta-GGA of Lebeda, Aschebrock and Kümmel), all on one structure. The junction's potential comes from a slab of 240 atoms, with about 15 Å or more of each crystal, k-points that span 38 Å or more, a Gaussian smearing of 0.1 eV and no search for lower electronic states. Each crystal's potential comes from a bulk run of its own. The plane waves fade out smoothly around 450 eV in r²SCAN, 360 eV in PBEsol and 570 eV in LAK. The conductance per area, G, is averaged over the electrons' energies at 300 K, with the atoms at rest, and is summed over 74 inequivalent k-points in r²SCAN, on a fixed mesh of 12×12. With G₁ and G₂ the perfect crystals' ballistic conductances, the specific resistance is 1/G − (1/G₁ + 1/G₂)/2, a formula that takes the arriving electrons' directions to be randomised. 1 fΩ m² is 10⁻¹⁵ Ω m².", "adhesion": "The work of separation is the least that was found for a cut at the join, with the foreign atoms free to take any place on either face, so a fast crack may need more. The leads' atoms only relax after each such move, though that can rebuild a face. None comes from or goes to the bulk on parting, so the faces keep any vacancies of the join. The potentials relaxed 758 partings, and r²SCAN their best 6. Those came from two independent searches, whose works agreed within 0.01 J/m². They tried other places for the foreign atoms only in cuts that ran among them or within about a plane of the nearest, though then from any depth, and only relaxed the other cuts. Each half keeps the stack's plane lattice, and was shaken and relaxed by r²SCAN, with no other search for reconstructions. The energies are single points with 28 k-points and 0.15 eV of smearing, extrapolated to none, each with a search for lower electronic states, which tries other magnetic orders in r²SCAN only. PBEsol and RPBE use r²SCAN's structures, scaled evenly to their own mean volume of the two leads."}, "checks_and_errors": {"resistance": "This method missed its lab check. On sharp joins of 27 pairs of elemental metals, the main method differed from the resistances measured in cold, mostly sputtered multilayers by a factor of 1.8 on average, with 16 too high, and several off by over threefold. A magnet counted by a quarter of the sum of its two spins' resistances. Without the 4 pairs that mix most in those samples the mean factor was 1.6. Where two pairs' measurements differ by over 75%, it ordered them rightly 83% of the time. Through a layer of h-BN it was many orders of magnitude under the one measurement, whose transferred sheet may not have been in clean contact. We found no usable measurement for a conducting liner, a residue or a compound's join. As a second code, SIESTA with TBtrans repeated 88 of our smaller junctions in PBEsol, on the same structures and by the same formula. Of those, 53 had a liner or residue, and 81 were drawn at random. It gave no result on 2 more. It hadn't finished 2 more. Our DFT code's whole resistance differed from SIESTA's by a median 1.9%, and by at most 17%.", "adhesion": "Works of adhesion missed our lab check, on 12 similar pairs, nearly all with Cu. Clean cells at 0 K differed from the measurements, most of which were made hot, by 99% of their size on average (10 too high).", "our_tests_of_these_stacks": "In 12 stacks, longer leads with refined k-points moved the resistance by under 4%, but by 9% through graphene. In eight, denser k-points moved the work by under 1%. The structure is far less sure. Nearly tied forms have differed twofold in resistance. In ten such joins a repeat of 1.6 to 2 times the area, with nearly the same amount, changed the resistance by a median 11% and by up to 33%. It changed the work by a median 11% and by up to 43%, except that the weakest join's doubled. Those changes include any misses of the searches. In 12 drawn at random, a search of twice the effort from another seed ended over 0.01 J/m² lower twice and higher twice, by up to 0.09 J/m² (about 4% of a typical work). ", "limits": "A join with foreign atoms is in the lowest form that was found with the conductors' faces free to rearrange, and not as a process would leave it. Leads of one conductor are aligned or twinned, so their clean join has no ordinary grain boundary and little or no resistance, whereas two conductors' has its own. The repeat is too small for wide islands. Semilocal functionals can make an oxide or a halide conduct too well."}, "layers_in_r²SCAN": {"lower Cu": {"crystal": "fcc", "surface_cells": 12, "principal_strains_in_the_plane_percent": [0.0, 0.0], "strain_along_the_normal_percent": 0.0}, "Si": {"atoms": {"Si": 5}, "atoms_per_nm2": 7.5, "range_of_their_heights_A": 2.24}, "upper Cu": {"crystal": "fcc", "surface_cells": 12, "principal_strains_in_the_plane_percent": [0.0, 0.0], "strain_along_the_normal_percent": 0.0, "least_angle_between_its_closest_rows_and_those_of_the_crystal_below_deg": 0, "orientation": "the lower lead's, turned by 180° about the normal"}, "the_conductor's_atoms_at_the_join_beyond_two_perfect_faces": -5}, "resistance": {"by_method": {"r²SCAN": {"specific_resistance_fOhm_m2": 0.29, "conductance_per_fOhm_m2": 0.8432, "perfect_crystal's_ballistic_conductance_per_fOhm_m2": 1.12, "percent_of_channels_reflected": 24.4, "change_in_the_resistance_on_every_other_k_point_percent": 0.6}, "PBEsol": {"specific_resistance_fOhm_m2": 0.276, "conductance_per_fOhm_m2": 0.8524, "perfect_crystal's_ballistic_conductance_per_fOhm_m2": 1.11, "percent_of_channels_reflected": 23.5, "change_in_the_resistance_on_every_other_k_point_percent": 2.7}, "LAK": {"specific_resistance_fOhm_m2": 0.309, "conductance_per_fOhm_m2": 0.8308, "perfect_crystal's_ballistic_conductance_per_fOhm_m2": 1.12, "percent_of_channels_reflected": 25.7, "change_in_the_resistance_on_every_other_k_point_percent": -0.4}}, "range_across_methods_as_percent_of_their_mean": 11.2, "what_it_adds_to_a_via_of_10_by_10_nm_in_r²SCAN_ohm": 2.9}, "adhesion": {"the weakest cut": {"work_of_separation_J_m2": {"r²SCAN": 2.47, "PBEsol": 2.7, "RPBE": 1.8}, "Si_atoms_on_each_half": {"lower": 1, "upper": 4}, "outer_layers_of_each_relaxed_half_ending_at_its_face": {"lower": "12 Cu / 12 Cu / 11 Cu + 1 Si", "upper": "12 Cu / 12 Cu / 8 Cu + 4 Si"}, "work_functions_of_the_parted_faces_in_r²SCAN_eV": {"lower half": 4.84, "upper half": 4.81}}}, "other_low_forms": [{"upper_lead's_orientation": "turned by 180° about the normal from the given form's", "r²SCAN_energy_over_the_given_form_J_m2": 0.013, "r²SCAN_specific_resistance_fOhm_m2": 0.29}, {"upper_lead's_orientation": "turned by 180° about the normal from the given form's", "r²SCAN_energy_over_the_given_form_J_m2": 0.017, "r²SCAN_specific_resistance_fOhm_m2": 0.248}], "bonds_and_charges_in_r²SCAN": {"Si": {"its_atoms": {"Si": {"atoms": 5, "mean_bader_charge_e": 0.08}}, "their_neighbours": {"Si-Si": {"shortest_A": 2.72}, "Si-Cu": {"shortest_A": 2.47, "within_2.92_A": {"for_each_atom": 11.6, "mean_A": 2.52}}}, "the_leads'_atoms_within_its_range_of_heights": {"Cu": {"atoms": 19, "mean_bader_charge_e": -0.01}}, "the_leads'_atoms_that_it_touches_beyond_that_range": {"Cu": {"atoms": 15, "mean_bader_charge_e": -0.01}}}, "the leads' deeper relaxed planes": {"lower Cu": {"Cu": {"atoms": 21, "mean_bader_charge_e": 0.0}}, "upper Cu": {"Cu": {"atoms": 12, "mean_bader_charge_e": 0.0}}}, "net_bader_charge_e_per_nm2": {"Si": 0.6}}, "notes": ["From the bottom up, the repeat's layers of atoms around the Si are 12 Cu / 12 Cu / 11 Cu + 1 Si / 8 Cu + 4 Si / 12 Cu / 12 Cu, with 2.1, 2.1, 2.1, 2.1 and 2.1 Å between their mean heights. The plane there that the fewest bonds between the leads' atoms cross has 61% as many as in the lower crystal, counting a bond as fading from 2.6 to 2.91 Å.", "On parting, 8 Cu of the leads moved by over 1 Å (up to 1.5), and the work includes whatever that rebuilding gains."], "structure": {"about": "The relaxed slab. Its first 24 atoms and its next 24 are perfect crystal, which the lower and the upper lead continue.", "cell_A": [[8.7585, 0.0, 0.0], [-4.3793, 7.5851, 0.0], [0.0, 0.0, 34.0]], "atoms_A": [["Cu", -2.92, 5.057, 8.564], ["Cu", 1.46, 0.0, 8.564], ["Cu", 1.46, 2.528, 8.564], ["Cu", 1.46, 5.057, 8.564], ["Cu", 5.839, 0.0, 8.564], ["Cu", 5.839, 2.528, 8.564], ["Cu", -0.73, 3.793, 8.564], ["Cu", -0.73, 6.321, 8.564], ["Cu", 3.649, 1.264, 8.564], ["Cu", 3.649, 3.793, 8.564], ["Cu", 3.649, 6.321, 8.564], ["Cu", -0.73, 1.264, 8.564], ["Cu", -3.649, 6.321, 6.5], ["Cu", 0.73, 1.264, 6.5], ["Cu", 0.73, 3.793, 6.5], ["Cu", 0.73, 6.321, 6.5], ["Cu", 5.109, 1.264, 6.5], ["Cu", 5.109, 3.793, 6.5], ["Cu", -1.46, 5.057, 6.5], ["Cu", 2.92, 0.0, 6.5], ["Cu", 2.92, 2.528, 6.5], ["Cu", 2.92, 5.057, 6.5], ["Cu", 7.299, 0.0, 6.5], ["Cu", -1.46, 2.528, 6.5], ["Cu", 2.224, 1.265, 23.045], ["Cu", -2.155, 6.322, 23.045], ["Cu", -2.155, 3.794, 23.045], ["Cu", 6.603, 1.265, 23.045], ["Cu", 2.224, 6.322, 23.045], ["Cu", 2.224, 3.794, 23.045], ["Cu", 0.034, 2.529, 23.045], ["Cu", 0.034, 0.001, 23.045], ["Cu", 4.414, 5.058, 23.045], ["Cu", 4.414, 2.529, 23.045], ["Cu", 4.414, 0.001, 23.045], ["Cu", 0.034, 5.058, 23.045], ["Cu", 1.494, 2.529, 25.109], ["Cu", 1.494, 0.001, 25.109], ["Cu", -2.885, 5.058, 25.109], ["Cu", 5.873, 2.529, 25.109], ["Cu", 5.873, 0.001, 25.109], ["Cu", 1.494, 5.058, 25.109], ["Cu", -0.695, 3.794, 25.109], ["Cu", -0.695, 1.265, 25.109], ["Cu", 3.684, 6.322, 25.109], ["Cu", 3.684, 3.794, 25.109], ["Cu", 3.684, 1.265, 25.109], ["Cu", -0.695, 6.322, 25.109], ["Cu", -0.739, 3.777, 14.766], ["Cu", -0.706, 6.321, 14.766], ["Cu", 3.64, 1.281, 14.766], ["Cu", 3.641, 3.796, 14.758], ["Cu", 8.02, 1.262, 14.758], ["Cu", -2.948, 7.556, 14.783], ["Cu", 1.474, 2.521, 14.757], ["Cu", 1.465, 5.073, 14.763], ["Cu", 1.465, 7.57, 14.763], ["Cu", 5.853, 2.536, 14.757], ["Cu", 5.811, 5.087, 14.783], ["Cu", -1.454, 2.529, 12.679], ["Cu", -1.459, 5.056, 12.706], ["Cu", 2.92, 0.001, 12.706], ["Cu", 2.925, 2.528, 12.679], ["Cu", 2.914, 5.052, 12.685], ["Cu", 7.294, 0.006, 12.685], ["Cu", 0.741, 1.274, 12.691], ["Cu", 0.73, 3.792, 12.7], ["Cu", 0.717, 6.321, 12.67], ["Cu", 5.11, 1.266, 12.7], ["Cu", 5.12, 3.783, 12.691], ["Cu", -3.647, 6.321, 12.689], ["Cu", -2.188, 3.796, 10.623], ["Cu", -2.187, 6.321, 10.63], ["Cu", 2.191, 1.262, 10.623], ["Cu", 2.188, 3.791, 10.621], ["Cu", 2.192, 6.321, 10.618], ["Cu", 6.567, 1.266, 10.621], ["Cu", 0.002, 2.528, 10.62], ["Cu", -0.002, 5.054, 10.623], ["Cu", 4.378, 0.003, 10.623], ["Cu", 4.381, 2.529, 10.62], ["Cu", 4.381, 5.057, 10.623], ["Cu", 0.001, 0.0, 10.623], ["Cu", 0.765, 3.81, 16.837], ["Cu", -1.446, 5.047, 16.842], ["Cu", 2.973, 7.564, 16.813], ["Cu", 2.933, 0.011, 16.842], ["Cu", 5.146, 3.772, 16.853], ["Cu", 5.144, 1.248, 16.837], ["Cu", 2.973, 5.079, 16.813], ["Cu", 0.767, 1.286, 16.853], ["Cu", -0.682, 6.322, 18.921], ["Cu", -0.698, 3.778, 18.916], ["Cu", -0.704, 1.275, 18.917], ["Cu", 3.703, 6.322, 18.916], ["Cu", 3.675, 3.783, 18.917], ["Cu", 3.681, 1.28, 18.916], ["Cu", 1.492, -0.003, 18.944], ["Cu", -2.887, 5.061, 18.944], ["Cu", 5.891, 2.525, 18.922], ["Cu", 1.494, 7.569, 18.911], ["Cu", 1.494, 5.074, 18.911], ["Cu", 1.512, 2.534, 18.922], ["Cu", 2.961, 0.001, 20.984], ["Cu", -1.418, 5.057, 20.984], ["Cu", -1.42, 2.53, 20.997], ["Cu", 7.338, 0.0, 20.977], ["Cu", 2.959, 5.059, 20.977], ["Cu", 2.959, 2.529, 20.997], ["Cu", 0.766, 1.269, 20.984], ["Cu", -3.612, 6.322, 21.003], ["Cu", 5.145, 3.789, 20.984], ["Cu", 5.149, 1.262, 20.977], ["Cu", 0.771, 6.322, 20.994], ["Cu", 0.77, 3.796, 20.977], ["Si", -3.581, 6.322, 16.916], ["Si", -1.425, 2.513, 16.841], ["Si", 3.639, 6.321, 14.672], ["Si", 2.954, 2.544, 16.841], ["Si", 0.713, 6.321, 16.859]]}, "run_times": ["r²SCAN relaxation of a bulk crystal, in our DFT code (1 atoms): 5 s on 8 vCPUs (AMD EPYC).", "r²SCAN relaxation of the bulk crystals on their common plane lattice, in our DFT code (1 atoms): 6 s on 8 vCPUs (AMD EPYC).", "search for the stack's forms with the learned potentials PET-MAD-XS and PET-MAD, 7 runs (120 to 132 atoms): 1,140 to 5,064 s each on 16 vCPUs (AMD EPYC, Intel Xeon).", "r²SCAN relaxation of the stack, in our DFT code, 13 runs (119 to 132 atoms): 14 to 19 s each on one H200.", "r²SCAN single point of a strained bulk crystal, in our DFT code (1 atoms): 15 s on 8 vCPUs (AMD EPYC).", "r²SCAN relaxation of the stack, in our DFT code (120 atoms): 18 s on one H100.", "r²SCAN single point, in our DFT code, 5 runs (60 to 120 atoms): 25 to 50 s each on one H200.", "search for the weakest cut with the learned potentials PET-MAD-XS and PET-MAD, 2 runs (120 atoms): 128 to 175 s each on 16 vCPUs (Intel Xeon).", "r²SCAN relaxation of one of the parted halves, in our DFT code, 10 runs (48 to 72 atoms): 8 to 11 s each on one H200.", "r²SCAN relaxation of one of the parted halves, in our DFT code, 2 runs (60 to 72 atoms): 10 to 13 s each on one H100.", "PBEsol relaxation of a bulk crystal, in our DFT code (1 atoms): 5 s on 8 vCPUs (AMD EPYC).", "PBEsol single point, in our DFT code, 3 runs (60 to 120 atoms): 14 to 29 s each on one H200.", "RPBE relaxation of a bulk crystal, in our DFT code (1 atoms): 5 s on 8 vCPUs (AMD EPYC).", "RPBE single point, in our DFT code, 3 runs (60 to 120 atoms): 15 to 27 s each on one H200.", "r²SCAN transmission in our DFT code, 2 runs (240 atoms): 86 to 90 s each on one H200.", "PBEsol transmission in our DFT code (240 atoms): 78 s on one H200.", "LAK transmission in our DFT code (240 atoms): 119 s on one H200.", "r²SCAN transmission in our DFT code (240 atoms): 94 s on one H100."]}